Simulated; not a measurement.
{"formula": "HgIn2S4", "space_group": "Fd-3m", "property": "relaxed structure and ground state", "method": {"name": "rVV10", "program": "VASP 6.6.1", "in_general": "The crystal is relaxed with density functional theory in VASP, a plane-wave PAW code, using rVV10, a nonlocal van der Waals functional, with spin. DFT starts from a learned potential's guess (PET-MAD or PET-OMat) where that lies near the starting structure, and from the starting structure too where the guess goes far. A few collinear magnetic orders are tried wherever a moment survives, and the relaxation keeps the starting symmetry unless such an order lowers it. All this is at 0 K, for perfectly ordered crystals, without zero-point energy, spin–orbit coupling or a Hubbard U. VASP gives the energies, forces and stresses, and our own optimiser moves the atoms and the cell, with the stress corrected for the finite cutoff."}, "values": {"volume_Å3_per_atom": 24.4, "density_g_per_cm3": 5.43, "formation_energy_eV_per_atom": -0.48, "band_gap_eV": 0.12, "least_direct_gap_eV": 0.34, "magnetic_order": "none"}, "structure": {"origin_choice": 2, "cell": {"a": 11.097}, "sites": [["Hg", "8a", 0.125, 0.125, 0.125], ["In", "16d", 0.5, 0.5, 0.5], ["S", "32e", 0.2602, 0.2602, 0.2602]], "relaxed_in": "rVV10", "starting_structure": "a measured one from the Crystallography Open Database", "before_relaxation": {"space_group": "Fd-3m", "origin_choice": 2, "cell": {"a": 10.812}, "sites": [["Hg", "8a", 0.125, 0.125, 0.125], ["In", "16d", 0.5, 0.5, 0.5], ["S", "32e", 0.263, 0.263, 0.263]]}}, "measured": ["Measured at an unlisted temperature: a = 10.812 Å (Hahn and Klingler, Zeitschrift für anorganische und allgemeine Chemie, 1950; COD 9012324). The relaxed volume is 8.1% larger. In the measured cell, the relaxed fractional coordinates put every atom within 0.06 Å of its measured place."], "notes_on_the_results": {"notes": ["Relaxed HgIn₂S₄: space group Fd-3m, 14 atoms in the primitive cell, 24.40 Å³ per atom, 5.43 g/cm³", "Neighbours: Hg has 4 S at 2.60 Å [HgS₄ tetrahedron]. In has 6 S at 2.67 Å [InS₆ octahedron, angles 85 to 95°]. S has 1 Hg at 2.60 Å and 3 In at 2.67 Å. The shortest In–In distance is 3.92 Å.", "Formation energy: −0.480 eV per atom, from bcc Hg (space group Im-3m; rVV10 puts this form 18 meV per atom lower than α-Hg), fcc In (space group Fm-3m, not its usual form) and orthorhombic S₈ (space group Fddd).", "Magnetism: no moments survive from a start with parallel spins.", "Band gap (rVV10): 0.12 eV, indirect, from a point near k = (0.56, 0.56, 0) to Γ. The least direct gap is 0.34 eV, at Γ. Here k is in the reciprocal axes of the conventional cell."]}, "run_times": {"this_calculation": ["VASP, rVV10 single point, 2 runs (14 atoms): 59 s (16 k-points, spin-polarised, light settings) and 2.0 min (4×4×4 k-mesh) on 16 vCPUs.", "The learned potential PET-OMat, finite-difference Hessian to precondition DFT's relaxation (14 atoms): 11 s on 4 vCPUs (AMD EPYC).", "VASP, rVV10 relaxation (14 atoms, 3×3×3 k-mesh, 3 steps): 2.9 min on 16 vCPUs (AMD EPYC).", "VASP, rVV10 single point with band energies (14 atoms, 4×4×4 k-mesh, bands at 44 k-points): 7.2 min on 16 vCPUs (AMD EPYC).", "Together these used 3.5 vCPU-hours."]}}